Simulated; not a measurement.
{"formula": "Cs2CdI2Cl2", "space_group": "I4/mmm", "property": "electric field gradients and quadrupole couplings", "method": {"name": "r²SCAN+rVV10", "program": "dft", "known_error": "In our tests on 74 crystals, 83 quadrupole couplings of various elements lay typically 10% from the measured ones, and within 25% four times in five, though small ones can be far off."}, "notes": ["The gradients are for atoms at rest. Vzz is the tensor's principal value of largest size. A coupling is the size of eQVzz/h, for the isotope's tabulated quadrupole moment Q (Stone, IAEA, INDC(NDS)-0833, 2021).", "Spin–orbit coupling is left out, which can move the gradients at and beside I. In our tests it moved some heavy elements' by next to nothing, and Bi's in Bi₂Se₃ by over half.", "The remaining notes are on the crystal's structure and ground state.", "The gap of a halide in r²SCAN+rVV10 is typically 25 to 35% too narrow, by our tests.", "With spin–orbit coupling a gap in r²SCAN+rVV10 is usually too narrow, so it needn't be nearer the real one than the gap without."], "values": {"sites": {"Cs": {"Vzz_1e21_V_per_m2": 1.94, "asymmetry": 0.0, "isotope": "133Cs", "quadrupole_coupling_size_MHz": 0.161, "highest_NQR_line_MHz": 0.034}, "Cd": {"Vzz_1e21_V_per_m2": -5.73, "asymmetry": 0.0}, "I": {"Vzz_1e21_V_per_m2": 28.7, "asymmetry": 0.0, "isotope": "127I", "quadrupole_coupling_size_MHz": 478, "highest_NQR_line_MHz": 143}, "Cl": {"Vzz_1e21_V_per_m2": 10.9, "asymmetry": 0.17, "Vzz_axis": "at right angles to c (towards a neighbouring Cd)", "isotope": "35Cl", "quadrupole_coupling_size_MHz": 21.6, "highest_NQR_line_MHz": 10.8}}}, "structure": {"cell": {"a": 5.416, "c": 18.106}, "sites": [["Cs", "4e", 0, 0, 0.3726], ["Cd", "2a", 0, 0, 0], ["I", "4e", 0, 0, 0.1605], ["Cl", "4c", 0, 0.5, 0]], "relaxed_in": "r²SCAN+rVV10", "starting_structure": "a calculated one, made by putting other elements into a structure from the Materials Project or the Crystallography Open Database and relaxing it with the learned potential PET-OMat"}, "ground_state": {"method": "r²SCAN+rVV10", "program": "dft", "energy_above_hull_meV_per_atom": 0, "magnetic_order": "none"}, "notes_on_the_results": {"notes": ["By Löwdin's projections, Cl's p orbital along the axis of Vzz holds 1.81 electrons, and the two across it 1.88 each on average. These counts move charge from anions to cations, so they compare only between sites with like neighbours, and to about 0.03 electron. In our tests an imbalance of under 0.2 electron followed the gradient poorly."]}, "run_times": {"this_property": ["r²SCAN+rVV10 single point with electric field gradients (7 atoms, 147 k-points): 9 s on 4 vCPUs (AMD EPYC).", "r²SCAN+rVV10 single point (7 atoms, 147 k-points): 11 s on 4 vCPUs (AMD EPYC).", "Together these used 80 vCPU-seconds."]}}